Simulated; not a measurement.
{"formula": "Hf3Te4", "space_group": "C2/m", "property": "band gap", "method": {"name": "HSE06, without phonons or spin–orbit coupling, but for the values that name the coupling", "program": "dft", "known_error": "In our tests HSE06 closed several narrow gaps, of up to 0.3 eV, and an optical one of 0.75 eV. A zero can also be false where the real crystal has a lower symmetry."}, "notes": ["The calculation keeps the crystal's symmetry, so it could miss a gap that needs orbitals or charges to order, or atoms to pair."], "caution": "The crystal's structure or ground state is in some doubt; see the notes after the results.", "values": {"band_gap_eV": 0.0, "band_gap_with_spin_orbit_eV": 0.0}, "structure": {"cell": {"a": 14.946, "b": 3.885, "c": 7.227, "beta": 118.86}, "sites": [["Hf", "2a", 0, 0, 0], ["Hf", "4i", 0.2488, 0, 0.3065], ["Te", "4i", 0.1014, 0, 0.4494], ["Te", "4i", 0.3629, 0, 0.0393]], "relaxed_in": "r²SCAN+rVV10", "starting_structure": "a calculated one from the Alexandria database"}, "ground_state": {"method": "r²SCAN+rVV10", "program": "dft", "energy_above_hull_meV_per_atom": 21, "band_gap_eV": 0.0, "band_gap_with_spin_orbit_eV": 0.0, "magnetic_order": "none"}, "notes_on_the_results": {"notes": ["When HSE06 is made self-consistent with spin–orbit coupling, there is still no gap.", "The remaining notes are on the crystal's structure and ground state.", "Another structure of this formula, one from OQMD in space group P6_3/m, lies 6 meV per atom below the crystal."]}, "run_times": {"this_property": ["HSE06 single point with band energies (7 atoms, 80 k-points, bands at 11 k-points): 3.9 min on 16 vCPUs (AMD EPYC).", "r²SCAN+SOC single point with band energies (7 atoms, 160 k-points, with a search for the band edges over many further k-points): 44 s on 16 vCPUs (AMD EPYC).", "HSE06+SOC single point with band energies (7 atoms, 80 k-points, bands at 3 k-points): 11 min on 32 vCPUs (AMD EPYC).", "r²SCAN single point (7 atoms, 48 k-points): 9 s on 4 vCPUs (AMD EPYC).", "r²SCAN single point (7 atoms, 512 k-points): 14 s on 16 vCPUs (AMD EPYC).", "r²SCAN single point with band energies (7 atoms, 240 k-points, bands at 386 k-points): 17 s on 16 vCPUs (AMD EPYC).", "Together these used 7.5 vCPU-hours."]}}